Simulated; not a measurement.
{"formula": "BaMgAu4Zn2", "space_group": "R-3m", "property": "orbital make-up of the electronic states", "method": {"name": "r²SCAN, with Löwdin's projections of the states", "program": "our DFT code", "known_error": "In our tests on 61 crystals, our DFT code and VASP agreed within 0.05 eV on a centre and 1 point on a share nine times in ten, but another choice of orbitals often changes a share by 10 to 60% of itself, and typically moves a centre by 0.1 eV, or by 0.3 for an early metal's d and 0.7 for a metal's p."}, "notes": ["Our DFT code projects the states on free atoms' orbitals, made orthogonal by Löwdin's method, and our own script averages over energy, so counts and shares are approximate.", "A shell's centre is the mean energy of the middle 80% of its filled states, over all its element's atoms, and its marks are the means around their 10% and 90% points. Its count includes its share of the bonds, so a formally empty shell has one too.", "In our tests against measurement (in arXiv:1505.05245 and arXiv:2007.11150), r²SCAN put the d states of Zn and Cd 1.6 to 3.2 eV too high.", "Energies are from the Fermi level, and states are counted down to −12 eV, or −17 for Ba 5p and Zn 3d. A shell may have gaps between its marks, so its centre is a mean and needn't be a level. Weight in a distant band can pull a mark far out, and the centre too.", "Densities of states are of both spins, and are converged to about 5%, except beside narrow peaks and in dips. Those at the Fermi level are averaged over about 0.1 eV, so beside a steep edge they take in its tail.", "The empty d shell of Ba is projected on for the shares, and not for the counts.", "The d shell of Ba is wide enough to take in part of the neighbours' states, so its weight at the Fermi level can be too high.", "These states are calculated without spin–orbit coupling, which would split Au 5d and Ba 5p."], "caution": "Some of these results are doubtful; see the notes after them.", "values": {"filled_shells": {"Ba 5p": {"electrons_per_atom": 6.0, "centre_eV": -13.65, "lower_mark_eV": -13.8, "upper_mark_eV": -13.5}, "Au 5d": {"electrons_per_atom": 9.8, "centre_eV": -4.74, "lower_mark_eV": -6.1, "upper_mark_eV": -3.6}, "Zn 3d": {"electrons_per_atom": 10.0, "centre_eV": -7.57, "lower_mark_eV": -7.8, "upper_mark_eV": -6.7}}, "states_at_the_fermi_level_per_eV_per_atom": 0.35, "mean_states_per_eV_per_atom_in_ranges_from_the_fermi_level": {"−1.5 to 0 eV": 0.33, "−0.3 to 0 eV": 0.37, "0 to 0.3 eV": 0.31, "0 to 1.5 eV": 0.38}, "shares_at_the_fermi_level_percent": {"Ba 5d": 23, "Au 5d": 8, "the rest": 69}, "states_at_the_fermi_level_per_eV_per_atom_of_its_element": {"Ba 5d": 0.64, "Au 5d": 0.058, "Zn 3d": 0.005}}, "structure": {"cell": {"a": 4.498, "c": 28.829}, "sites": [["Ba", "3a", 0, 0, 0], ["Mg", "3b", 0, 0, 0.5], ["Au", "6c", 0, 0, 0.128], ["Au", "6c", 0, 0, 0.4075], ["Zn", "6c", 0, 0, 0.2321]], "relaxed_in": "r²SCAN", "starting_structure": "a calculated one from the Alexandria database"}, "ground_state": {"method": "r²SCAN", "program": "our DFT code", "energy_above_hull_meV_per_atom": 110, "magnetic_order": "none"}, "notes_on_the_results": {"notes": ["Within 1.5 eV of the Fermi level the density of states, per eV and atom and averaged over about 0.1 eV, is highest (0.43) at +0.60 eV. Within 1.5 eV of the Fermi level it is lowest (0.25) at −1.20 eV.", "The rest of the states lies in shells that aren't named, such as most elements' outer s, or in no orbital, as between the atoms. At the Fermi level it is so large that the named shells are a poor description. Most metals' empty p shells aren't projected on, so their neighbours' counts and shares take in part of that weight."]}, "run_times": {"this_property": ["Our DFT code, r²SCAN single point with density of states, 2 runs (8 atoms, 9×9×9 k-mesh, 17×17×17 k-mesh for the density of states): 26 to 41 s each on 16 vCPUs.", "Of these, the runs added for the analysis of the shells (methods run: r²SCAN) used 11 vCPU-minutes.", "Of these, the runs added for the analysis of the Fermi level (methods run: r²SCAN) used 6.9 vCPU-minutes.", "A calculation may also rest on runs that weren't added for it."]}}